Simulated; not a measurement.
{"formula": "CrNi5Pd2", "space_group": "I4/mmm", "property": "Bader charges", "method": {"name": "r²SCAN, with Bader's analysis of the density", "program": "our DFT code", "known_error": "In our tests on over 100 crystals, our DFT code's and VASP's mean charges of an element differed by 0.01 e in the median, and by about 0.3 e at most, in perchlorates, where our DFT code's match a calculation with all the electrons."}, "notes": ["Sites are numbered by element in the order of the structure's list, and are given only where an element's atoms differ by 0.05 e or more.", "A Bader charge is not an oxidation state: in a salt it's usually smaller, and in an alloy it also counts how the atoms share the space.", "Our own script averages the atoms' charges, and gives any maximum of the density on a bond between two like atoms of a non-metal or metalloid to those atoms.", "Electrons between the atoms, as in an electride, count as an atom's unless the density has a maximum there.", "The remaining notes are on the crystal's structure and ground state.", "r²SCAN puts the magnetic metals Cr, Fe and Co too low in energy beside many of their compounds, so one that has been made can seem unstable, most of all where that element is among its competing phases.", "r²SCAN can give a metal moments that are too large, or that the real one lacks, and can choose the wrong order."], "caution": "The crystal's structure or ground state is in some doubt; see the notes after the results.", "values": {"mean_charges_e": {"Cr": 0.86, "Ni": -0.08, "Pd": -0.24}, "charges_of_unlike_sites_e": {"Ni1": -0.19, "Ni2": -0.05}, "mean_basin_volumes_Å3": {"Cr": 9.9, "Ni": 11.4, "Pd": 14.5}}, "structure": {"cell": {"a": 3.65, "c": 14.362}, "sites": [["Cr", "2a", 0, 0, 0], ["Ni", "2b", 0, 0, 0.5], ["Ni", "8g", 0, 0.5, 0.1173], ["Pd", "4e", 0, 0, 0.2525]], "relaxed_in": "r²SCAN", "starting_structure": "a calculated one from the Alexandria database"}, "ground_state": {"method": "r²SCAN", "program": "our DFT code", "energy_above_hull_meV_per_atom": 114, "magnetic_order": "ferromagnetic", "kind_of_order_is_decided_in_this_method": false}, "notes_on_the_results": {"notes": ["The remaining notes are on the crystal's structure and ground state.", "The magnetic order is undecided, since the lowest states are too close to rank with confidence."]}, "run_times": {"this_property": ["Our DFT code, r²SCAN single point with Bader charges (8 atoms, 1,024 k-points, spin-polarised): 1.7 min on 4 vCPUs (AMD EPYC)."]}}